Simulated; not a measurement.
{"title": "Solution and diffusion of O in amorphous Mo₂C", "host": "amorphous Mo₂C", "guest": "O", "method": "Plane-wave PAW DFT in VASP 6.6.1, as means over periodic cells of 100 to 120 atoms that learned potentials quenched. The learned potential PET-MAD-S 1.6 mapped the guest's sites and hops. r²SCAN chose among them, and relaxed the lowest site and the highest saddle. PBEsol and RPBE are single points on those structures, scaled to their own volumes of the host, and may themselves prefer others. The searches, relaxations and vibrations used 400 eV, the k-point (¼, ¼, ¼), Gaussian smearing of 0.15 eV and, for most elements, cheaper PAW files. The final single points used 500 eV, a shifted 2×2×2 mesh and smearing of 0.1 eV, extrapolated to none, with the files C_GW_new, O_GW_new, Mo_sv. Atoms were moved without spin. r²SCAN's final run was repeated from starting moments for the glass alone, and for another structure if that or a rough test of its own gained over 0.01 eV. The lower counts, and the other methods have no spin. r²SCAN favours moments, so a few μB in a cell needn't mean that the real glass is magnetic. The potential's own forces on the glass alone were subtracted from it, and we added weak springs against the glass's rearrangements, which it puts too low. Sites and tops were ranked by DFT's single points, less the potential's estimate of their further relaxation, and it also chose the steps of DFT's relaxations. The highest saddle was converged on DFT's forces, has a negative curvature along its mode, and was relaxed to both sides. The energies of the other sites and tops are r²SCAN's single points at structures that the potential relaxed, and so are too high, and can lie over the converged saddle. The chain's neighbours and jumps are all the potential's, and its sample of places is spread evenly over the potential's ranking.", "lab_check": "This sort of case hasn't been checked against measurements. For H in metallic glasses, the same calculation mostly gave barriers that were too high, by 30 to 80%, and too low a D.", "known_errors": "Six cells with H, O or F were repeated in r²SCAN in four ways: on a 3×3×3 mesh, at 600 eV with more exact PAW files, relaxed on the final settings, and in a second program (our DFT code). The activation energy of diffusion moved by at most 0.08 eV or 6%, and the solution energy by at most 0.03 eV or 14% for H, and 0.11 eV or 3% for O and F. The search can err by more. A harder map, from another seed, changed neither energy in three cells with H. In six with O or F it left the solution energy alone, and changed the activation energy by −7 to +3%, or once by −13% through a fall of the glass's own. In three with Cl it moved the solution energy by −0.9 to +0.2 eV (up to 70%), and the activation energy by −8 to +39%. Relaxing four more sites in DFT gave a lower total energy in 2 of 12 cells with O or F, by 8 and 24% of the activation energy, perhaps through falls of the glass's own. No other guest had these tests. They came before a further search, with the guest in each host atom's place, which a cell names if it had it. Between the cells of one glass, the activation energy of diffusion has a standard deviation of about 15%. The solution energy's is 0.06 eV for H in alloys and 0.2 eV in nitrides and carbides (of a typical 0.4 eV), 0.2 to 0.3 eV for N, O and F (about 10%), 0.3 to 0.4 eV for B, C and Cl (35 to 50%), and 0.2, 0.45 and 0.7 eV for He, S and Ar (about 20%). Br's is 0.7 eV, as large as its typical value. A smaller difference between two hosts may be chance.", "the_host": {"cells": "3 periodic cells with no surface, chosen from four or five for a low energy and no strong Bragg peak, though so small a cell can be partly ordered or demixed. Learned potentials quenched them from the melt (NEP89, under 1 GPa, at about 40 and 200 K/ps). The learned PET-MAD-S 1.6 annealed each briefly and kept whichever of 470 or more local disturbances, swaps of unlike atoms among them, lowered it, and r²SCAN relaxed it to about zero stress, in our DFT code, which also gave its density and modulus. Such a glass can still settle further, and a deposited film can be more porous, less pure or crystalline.", "atoms_in_a_cell": {"C": 36, "Mo": 72}, "density_g_cm3": 9.02, "rough_bulk_modulus_GPa": 280.0}, "definitions": "The guest is one added, neutral atom in a cell of fixed size. No atom is taken out, so a slow reaction with the film could end lower. Its solution energy is that of the lowest site found, over the glass and one atom's share of triplet O₂ gas, in the same method. The activation energy of permeation is that of the highest saddle on the lowest chain of hops found that repeats without end, in whichever direction is easiest, from the same zero, and can be negative. That of diffusion is the difference of the two. Both are for a dilute guest that has found the lowest site, with no pores, surfaces or other guests, and none of the three includes vibrations. A chain restores the glass once in each period, so any easier way that leaves it changed, as by trading places with its atoms, is missed. Sites at which the potential shows that the glass has had a fall of its own aren't used. Where DFT still finds that the glass's moves at the site or the saddle lower it without the guest, that energy counts from the lower glass. The guest's own damage can hide such a fall, and none is taken out of the total energies of the chain and the other places. Vibrations are the guest's own, harmonic, with the host held, and at the saddle the two highest count. All three can be real there, since the unstable mode also moves the host. A zero-point term is to be added to its energy. D can be off by several orders of magnitude, and by most when cold. It's the chain's mean squared jump times the quantum harmonic rate from the lowest site over the highest saddle, with no tunnelling, no other sites filled and no other saddles. Its mean over the cells is geometric. A partial volume comes from the rise in pressure and the host's rough bulk modulus, and so does the estimated change at a relaxed volume, which isn't included in any value. Neighbours are at most 15% farther than the nearest atom, or 28% once each distance is divided by the sum of the two covalent radii. atoms_near gives the x, y and z from the guest, in Å, of the atoms within 3.4 Å. Charges are Bader's.", "means_over_the_cells": {"solution_energy_eV": {"r²SCAN": -2.61, "PBEsol": -2.63, "RPBE": -1.97}, "activation_energy_of_permeation_eV": {"r²SCAN": -0.17, "PBEsol": -0.16, "RPBE": 0.37}, "activation_energy_of_diffusion_eV": {"r²SCAN": 2.43, "PBEsol": 2.47, "RPBE": 2.34}, "zero-point_terms_eV": {"r²SCAN": {"solution_energy": 0.04, "activation_energy_of_permeation": 0.02, "activation_energy_of_diffusion": -0.01}}, "log10_of_D_in_m²_per_s": {"25 °C": {"r²SCAN": -47.8, "PBEsol": -48.5, "RPBE": -46.3, "spread": 2.2}, "100 °C": {"r²SCAN": -39.6, "PBEsol": -40.1, "RPBE": -38.3, "spread": 1.8}, "400 °C": {"r²SCAN": -24.9, "PBEsol": -25.2, "RPBE": -24.2, "spread": 1.0}}, "log10_of_the_ideal_gas's_pressure_in_bar_that_half_fills_the_lowest_site": {"25 °C": {"r²SCAN": -77.9, "PBEsol": -78.7, "RPBE": -56.3, "spread": 22.4}, "100 °C": {"r²SCAN": -60.3, "PBEsol": -61.0, "RPBE": -43.0, "spread": 17.9}, "400 °C": {"r²SCAN": -29.2, "PBEsol": -29.6, "RPBE": -19.6, "spread": 9.9}}}, "methods_agree_on_the_sign_of": {"solution_energy": true, "activation_energy_of_permeation": false}, "methods'_spread_as_a_%_of_the_activation_energy_of_diffusion": 5, "by_cell": {"cell 1": {"search": "On the potential, 220 starts, 100 shakes of the lower sites and 608 rough paths gave sites at 164 places over 1 Å apart, and 68 saddles. No saddles were found to join 22 of the paths that were refined, which count by their highest points. In its further search for the lowest site, 1110 starts had the guest in a host atom's place, and that atom in a hole beside it.", "solution_energy_eV": {"r²SCAN": -2.71, "PBEsol": -2.73, "RPBE": -2.05}, "activation_energy_of_permeation_eV": {"r²SCAN": -0.08, "PBEsol": -0.15, "RPBE": 0.42}, "activation_energy_of_diffusion_eV": {"r²SCAN": 2.63, "PBEsol": 2.58, "RPBE": 2.48}, "r²SCAN": {"lowest_site": {"neighbours_Å": "Mo 2.03, Mo 2.05, Mo 2.09, Mo 2.10", "charge_e": -1.17, "cell's_moment_μB": {"with_the_guest": 0.0, "glass_alone": 0.0}, "wavenumbers_per_cm": "377, 550, 632", "partial_volume_Å³": 5.0, "estimated_change_at_a_relaxed_volume_eV": -0.03, "host's_largest_move_Å": "Mo 0.21", "without_the_guest": "the glass relaxes back", "atoms_near": "Mo -1.85 0.83 -0.22; Mo -0.70 -1.75 -0.80; Mo 1.86 0.94 -0.13; Mo -0.14 0.78 1.94; C -2.15 -0.18 1.70; C 2.54 -1.23 0.19; C 1.53 0.65 -2.29; Mo 1.91 -1.26 -1.82; Mo -0.15 2.98 0.10; Mo 2.19 -0.51 2.13; Mo -0.69 -1.74 2.52; Mo 1.19 -2.90 0.63; C -2.25 0.52 -2.25; Mo -0.46 -0.04 -3.28"}, "highest_saddle": {"neighbours_Å": "Mo 1.94, Mo 1.94, Mo 2.01", "charge_e": -1.14, "cell's_moment_μB": {"with_the_guest": 0.0, "glass_alone": 0.0}, "wavenumbers_per_cm": "212i, 577, 741", "partial_volume_Å³": 5.7, "estimated_change_at_a_relaxed_volume_eV": -0.04, "host's_largest_move_Å": "C 0.54", "without_the_guest": "the glass relaxes back", "atoms_near": "Mo 1.49 -0.57 1.10; Mo -1.35 -1.11 -0.86; Mo 0.45 1.70 -0.98; C -1.63 0.95 -1.61; C 1.83 1.52 0.80; Mo 1.58 -1.08 -1.87; Mo -2.52 1.29 0.22; C -2.14 -1.70 1.02; C 2.13 -2.12 -0.11; Mo 0.14 2.25 2.15; C -1.82 1.33 2.20; C -0.11 -2.21 -2.41; Mo -0.56 -2.62 2.05"}, "total_energies_over_the_lowest_site's_on_the_searches'_settings_eV": {"an_even_sample_of_the_places": [["6 Mo", 1.15], ["5 Mo", 1.34], ["5 Mo", 1.35], ["4 Mo", 1.83], ["4 Mo", 2.18], ["4 Mo", 2.63], ["4 Mo", 3.03], ["1 C, 4 Mo", 3.6], ["1 C, 3 Mo", 3.92], ["1 C, 3 Mo", 4.63]], "one_period_of_the_chain": [{"from": "5 Mo", "site_eV": 1.34, "jump_Å": 1.9, "through": "3 Mo", "converged_saddle_eV": 2.76}, {"from": "4 Mo", "site_eV": 2.34, "jump_Å": 1.0, "through": "5 Mo", "top_eV": 2.57}, {"from": "4 Mo", "site_eV": 2.52, "jump_Å": 1.0, "through": "4 Mo", "top_eV": 2.47}, {"from": "4 Mo", "site_eV": 1.78, "jump_Å": 1.4, "through": "4 Mo", "top_eV": 2.25}, {"from": "5 Mo", "site_eV": 1.64, "jump_Å": 0.2, "through": "5 Mo", "top_eV": 1.67}, {"from": "5 Mo", "site_eV": 1.35, "jump_Å": 1.3, "through": "5 Mo", "top_eV": 1.96}, {"from": "5 Mo", "site_eV": 1.79, "jump_Å": 0.7, "through": "4 Mo", "top_eV": 2.12}, {"from": "4 Mo", "site_eV": 1.9, "jump_Å": 0.7, "through": "4 Mo", "top_eV": 2.16}, {"from": "3 Mo", "site_eV": 2.28, "jump_Å": 0.8, "saddle": "none on the potential"}, {"from": "4 Mo", "site_eV": 2.13, "jump_Å": 1.5, "through": "5 Mo", "top_eV": 2.32}, {"from": "4 Mo", "site_eV": 1.62, "jump_Å": 2.3, "through": "4 Mo", "top_eV": 2.47}, {"from": "5 Mo", "site_eV": 1.44, "jump_Å": 1.8, "saddle": "none on the potential"}, {"from": "4 Mo", "site_eV": 0.53, "jump_Å": 1.7, "through": "4 Mo", "rough_path's_top_eV": 0.79}, {"from": "4 Mo", "site_eV": 0.53, "jump_Å": 0.8, "through": "5 Mo", "rough_path's_top_eV": 0.47}, {"from": "4 Mo", "site_eV": 0.35, "jump_Å": 0.0, "through": "4 Mo", "top_eV": 0.3}, {"from": "4 Mo", "site_eV": 0.13, "jump_Å": 3.1, "through": "3 Mo", "rough_path's_top_eV": 2.94}, {"from": "6 Mo", "site_eV": 1.15, "jump_Å": 1.8, "through": "4 Mo", "top_eV": 2.57}, {"from": "4 Mo", "site_eV": 1.87, "jump_Å": 2.3, "through": "3 Mo", "rough_path's_top_eV": 2.09}, {"from": "5 Mo", "site_eV": 1.18, "jump_Å": 0.4, "through": "5 Mo", "top_eV": 1.58}, {"from": "5 Mo", "site_eV": 1.51, "jump_Å": 1.7, "through": "4 Mo", "top_eV": 2.18}, {"from": "4 Mo", "site_eV": 1.59, "jump_Å": 1.4, "through": "6 Mo", "top_eV": 2.91}, {"from": "4 Mo", "site_eV": 2.56, "jump_Å": 1.9, "through": "4 Mo", "top_eV": 2.76}, {"from": "5 Mo", "site_eV": 0.93, "jump_Å": 0.1, "saddle": "none on the potential"}, {"from": "5 Mo", "site_eV": 0.99, "jump_Å": 1.5, "through": "4 Mo", "top_eV": 2.01}, {"from": "4 Mo", "site_eV": 1.63, "jump_Å": 0.2, "through": "4 Mo", "top_eV": 1.87}, {"from": "4 Mo", "site_eV": 1.88, "jump_Å": 2.1, "through": "4 Mo", "top_eV": 2.71}, {"from": "5 Mo", "site_eV": 1.47, "jump_Å": 0.2, "through": "5 Mo", "top_eV": 1.59}, {"from": "6 Mo", "site_eV": 1.26, "jump_Å": 0.0, "saddle": "none on the potential"}, {"from": "6 Mo", "site_eV": 1.26, "jump_Å": 2.7, "through": "3 Mo", "rough_path's_top_eV": 1.74}, {"from": "4 Mo", "site_eV": 1.2, "jump_Å": 0.9, "saddle": "none on the potential"}, {"from": "4 Mo", "site_eV": 1.7, "jump_Å": 0.7, "through": "5 Mo", "top_eV": 1.67}]}}}, "cell 2": {"search": "On the potential, 220 starts, 100 shakes of the lower sites and 606 rough paths gave sites at 156 places over 1 Å apart, and 53 saddles. No saddles were found to join 18 of the paths that were refined, which count by their highest points. In its further search for the lowest site, 1098 starts had the guest in a host atom's place, and that atom in a hole beside it.", "solution_energy_eV": {"r²SCAN": -2.55, "PBEsol": -2.53, "RPBE": -1.92}, "activation_energy_of_permeation_eV": {"r²SCAN": 0.0, "PBEsol": 0.11, "RPBE": 0.56}, "activation_energy_of_diffusion_eV": {"r²SCAN": 2.56, "PBEsol": 2.64, "RPBE": 2.48}, "r²SCAN": {"lowest_site": {"neighbours_Å": "Mo 2.05, Mo 2.06, Mo 2.10, Mo 2.11", "charge_e": -1.22, "cell's_moment_μB": {"with_the_guest": 0.0, "glass_alone": 0.0}, "wavenumbers_per_cm": "400, 418, 581", "partial_volume_Å³": 6.9, "estimated_change_at_a_relaxed_volume_eV": -0.05, "host's_largest_move_Å": "C 2.93", "without_the_guest": "the glass relaxes to another state, at +0.09 eV on the searches' settings", "atoms_near": "Mo -1.38 1.30 -0.78; Mo 1.57 -1.31 -0.27; Mo 0.48 0.67 1.93; Mo -1.30 -1.39 0.91; C 1.72 2.05 0.69; Mo 1.43 1.96 -1.41; Mo -1.26 -1.66 -1.92; C 2.30 -0.62 1.61; C -0.12 -1.25 2.76; C 0.79 -1.70 -2.54; C -1.68 -2.93 -0.34"}, "highest_saddle": {"neighbours_Å": "Mo 1.96, Mo 1.99, Mo 2.16, C 2.24, Mo 2.40", "charge_e": -1.15, "cell's_moment_μB": {"with_the_guest": 0.0, "glass_alone": 0.0}, "wavenumbers_per_cm": "251i, 447, 708", "partial_volume_Å³": 8.7, "estimated_change_at_a_relaxed_volume_eV": -0.08, "host's_largest_move_Å": "C 1.69", "without_the_guest": "the glass relaxes to another state, at +0.34 eV on the searches' settings", "atoms_near": "Mo 1.25 0.59 1.39; Mo -1.67 -0.96 -0.47; Mo 1.76 -0.63 -1.09; C 0.08 -0.29 -2.22; Mo -1.61 1.78 -0.13; C -0.72 1.64 1.78; Mo 0.21 -2.13 1.46; C -1.96 -1.70 1.48; C 2.08 1.40 -1.93; Mo -2.00 0.08 2.53; Mo -1.57 0.60 -2.88"}, "total_energies_over_the_lowest_site's_on_the_searches'_settings_eV": {"an_even_sample_of_the_places": [["5 Mo", 0.79], ["4 Mo", 1.46], ["5 Mo", 1.87], ["5 Mo", 2.35], ["4 Mo", 1.89], ["4 Mo", 2.57], ["1 C, 4 Mo", 3.4], ["1 C, 3 Mo", 3.72], ["1 C, 4 Mo", 3.75], ["1 C, 5 Mo", 4.42]], "one_period_of_the_chain": [{"from": "1 C, 4 Mo", "site_eV": 2.53, "jump_Å": 1.5, "through": "4 Mo", "converged_saddle_eV": 2.61}, {"from": "4 Mo", "site_eV": 1.91, "jump_Å": 2.4, "through": "4 Mo", "rough_path's_top_eV": 2.1}, {"from": "5 Mo", "site_eV": 0.79, "jump_Å": 1.8, "through": "6 Mo", "top_eV": 1.29}, {"from": "6 Mo", "site_eV": 0.6, "jump_Å": 1.1, "through": "5 Mo", "top_eV": 1.18}, {"from": "5 Mo", "site_eV": 0.98, "jump_Å": 1.2, "through": "5 Mo", "top_eV": 1.25}, {"from": "5 Mo", "site_eV": 0.28, "jump_Å": 1.3, "through": "5 Mo", "top_eV": 1.93}, {"from": "4 Mo", "site_eV": 1.93, "jump_Å": 1.9, "through": "5 Mo", "top_eV": 2.11}, {"from": "5 Mo", "site_eV": 1.45, "jump_Å": 1.3, "through": "5 Mo", "top_eV": 2.38}, {"from": "5 Mo", "site_eV": 2.29, "jump_Å": 1.2, "through": "4 Mo", "top_eV": 2.32}, {"from": "4 Mo", "site_eV": 1.07, "jump_Å": 1.9, "through": "5 Mo", "top_eV": 1.62}, {"from": "5 Mo", "site_eV": 1.28, "jump_Å": 0.7, "through": "4 Mo", "top_eV": 1.44}, {"from": "4 Mo", "site_eV": 1.36, "jump_Å": 1.6, "through": "5 Mo", "rough_path's_top_eV": 1.69}, {"from": "5 Mo", "site_eV": 1.65, "jump_Å": 1.8, "through": "4 Mo", "rough_path's_top_eV": 1.61}, {"from": "5 Mo", "site_eV": 1.82, "jump_Å": 1.5, "saddle": "none on the potential"}]}}}, "cell 3": {"search": "On the potential, 220 starts, 100 shakes of the lower sites and 377 rough paths gave sites at 167 places over 1 Å apart, and 32 saddles. No saddles were found to join 15 of the paths that were refined, which count by their highest points. In its further search for the lowest site, 1103 starts had the guest in a host atom's place, and that atom in a hole beside it.", "solution_energy_eV": {"r²SCAN": -2.55, "PBEsol": -2.63, "RPBE": -1.93}, "activation_energy_of_permeation_eV": {"r²SCAN": -0.44, "PBEsol": -0.44, "RPBE": 0.13}, "activation_energy_of_diffusion_eV": {"r²SCAN": 2.11, "PBEsol": 2.19, "RPBE": 2.06}, "r²SCAN": {"lowest_site": {"neighbours_Å": "Mo 2.06, Mo 2.08, Mo 2.16, Mo 2.21, Mo 2.37", "charge_e": -1.21, "cell's_moment_μB": {"with_the_guest": 0.0, "glass_alone": 0.0}, "wavenumbers_per_cm": "385, 449, 523", "partial_volume_Å³": 4.7, "estimated_change_at_a_relaxed_volume_eV": -0.03, "host's_largest_move_Å": "Mo 0.88", "without_the_guest": "the glass relaxes back", "atoms_near": "Mo -1.82 -0.97 0.06; Mo -0.92 1.86 0.08; Mo 1.42 0.60 1.50; Mo 0.90 0.99 -1.76; Mo 0.43 -2.13 -0.95; C 2.42 -1.04 0.51; C 1.67 -0.98 -2.19; C -1.27 1.58 -2.11; C -1.86 -1.21 2.04; Mo -1.91 0.91 2.42; C 0.03 0.66 3.16"}, "highest_saddle": {"neighbours_Å": "Mo 2.01, Mo 2.09, Mo 2.11, Mo 2.25, C 2.29, Mo 2.48", "charge_e": -1.18, "cell's_moment_μB": {"with_the_guest": 0.0, "glass_alone": 0.0}, "wavenumbers_per_cm": "27, 502, 616", "partial_volume_Å³": 6.3, "estimated_change_at_a_relaxed_volume_eV": -0.05, "host's_largest_move_Å": "C 0.53", "without_the_guest": "the glass relaxes back", "atoms_near": "Mo -0.07 -1.70 -1.07; Mo 1.65 1.21 0.40; Mo -2.00 -0.25 0.61; Mo -0.89 2.06 -0.14; C -0.74 1.04 1.91; Mo -0.01 -1.55 1.94; C 0.48 -0.50 -2.68; C -1.58 -2.42 0.63; Mo 0.62 1.65 -2.40; Mo 2.65 -0.88 -1.36; Mo -1.78 -0.01 -2.56; Mo 2.53 -1.54 1.21; C 2.60 1.20 -1.60"}, "total_energies_over_the_lowest_site's_on_the_searches'_settings_eV": {"an_even_sample_of_the_places": [["4 Mo", 1.15], ["6 Mo", 1.77], ["5 Mo", 1.28], ["4 Mo", 2.12], ["4 Mo", 2.15], ["1 C, 4 Mo", 2.43], ["4 Mo", 2.94], ["1 C, 4 Mo", 3.83], ["1 C, 3 Mo", 3.43], ["1 C, 4 Mo", 4.62]], "one_period_of_the_chain": [{"from": "6 Mo", "site_eV": 1.57, "jump_Å": 1.5, "through": "4 Mo", "converged_saddle_eV": 2.27}, {"from": "4 Mo", "site_eV": 1.91, "jump_Å": 0.6, "through": "5 Mo", "top_eV": 1.87}, {"from": "4 Mo", "site_eV": 1.64, "jump_Å": 1.7, "through": "5 Mo", "top_eV": 2.12}, {"from": "5 Mo", "site_eV": 1.07, "jump_Å": 1.4, "through": "4 Mo", "top_eV": 1.47}, {"from": "5 Mo", "site_eV": 0.64, "jump_Å": 2.4, "through": "3 Mo", "rough_path's_top_eV": 1.46}, {"from": "4 Mo", "site_eV": 0.89, "jump_Å": 0.0, "saddle": "none on the potential"}, {"from": "4 Mo", "site_eV": 1.0, "jump_Å": 0.5, "through": "5 Mo", "rough_path's_top_eV": 1.25}, {"from": "5 Mo", "site_eV": 1.27, "jump_Å": 1.3, "saddle": "none on the potential"}, {"from": "5 Mo", "site_eV": 0.27, "jump_Å": 1.3, "saddle": "none on the potential"}, {"from": "4 Mo", "site_eV": 2.29, "jump_Å": 1.2, "through": "5 Mo", "top_eV": 2.47}, {"from": "4 Mo", "site_eV": 1.68, "jump_Å": 0.7, "through": "4 Mo", "top_eV": 1.59}, {"from": "5 Mo", "site_eV": 1.57, "jump_Å": 1.8, "through": "3 Mo", "top_eV": 1.93}, {"from": "4 Mo", "site_eV": 0.61, "jump_Å": 1.9, "through": "4 Mo", "top_eV": 2.05}, {"from": "6 Mo", "site_eV": 1.61, "jump_Å": 0.1, "through": "6 Mo", "top_eV": 2.04}, {"from": "6 Mo", "site_eV": 1.73, "jump_Å": 0.3, "saddle": "none on the potential"}]}}}}, "doubts": ["Some of these results are doubtful; see the notes after them."], "notes_on_the_results": {"doubts": ["In cell 2, at the lowest site one of the host's C atoms has moved 2.9 Å, to another place. The search can miss lower sites of that sort, and the way to this one wasn't calculated."]}, "run_times": ["r²SCAN relaxation of the glass alone, in VASP, 3 runs (108 atoms): 437 to 522 s each on 16 vCPUs (AMD EPYC, Intel Xeon).", "a map of the guest's sites and hops on the learned potential PET-MAD-S 1.6, 3 runs (109 atoms): 4,916 to 12,378 s each on 32 vCPUs (AMD EPYC).", "r²SCAN single points, relaxations and vibrations at the guest's sites, in VASP, 5 runs (109 atoms): 552 to 4,643 s each on 32 vCPUs (AMD EPYC, Intel Xeon).", "final r²SCAN single point without spin, in VASP, 10 runs (108 to 109 atoms): 866 to 1,915 s each on 32 vCPUs (AMD EPYC, Intel Xeon).", "final r²SCAN single point with spin, in VASP, 3 runs (108 atoms): 2,179 to 2,571 s each on 32 vCPUs (Intel Xeon).", "r²SCAN single points with and without spin, in VASP, 7 runs (109 atoms): 418 to 604 s each on 16 vCPUs (AMD EPYC, Intel Xeon).", "final PBEsol single point without spin, in VASP, 10 runs (108 to 109 atoms): 312 to 591 s each on 32 vCPUs (AMD EPYC, Intel Xeon).", "final RPBE single point without spin, in VASP, 10 runs (108 to 109 atoms): 321 to 728 s each on 32 vCPUs (AMD EPYC, Intel Xeon).", "r²SCAN relaxation of the glass with its guest taken out, in VASP, 7 runs (108 atoms): 505 to 1,160 s each on 16 vCPUs (AMD EPYC, Intel Xeon).", "r²SCAN single points, saddles and vibrations along the guest's chains of hops, in VASP, 3 runs (109 atoms): 4,724 to 7,699 s each on 32 vCPUs (AMD EPYC, Intel Xeon).", "the guest in the host's atoms' places, on the learned potential PET-MAD-S 1.6, 3 runs (109 atoms): 1,735 to 2,821 s each on 32 vCPUs (AMD EPYC, Intel Xeon).", "r²SCAN single points of the guest's gas or crystal, in VASP (2 atoms): 526 s on 16 vCPUs (AMD EPYC).", "PBEsol single points of the guest's gas or crystal, in VASP (2 atoms): 488 s on 16 vCPUs (AMD EPYC).", "RPBE single points of the guest's gas or crystal, in VASP (2 atoms): 416 s on 16 vCPUs (AMD EPYC)."]}